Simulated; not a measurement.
{"formula": "V", "space_group": "Fd-3m", "property": "magnetic ground state among collinear orders", "method": {"name": "r²SCAN", "program": "dft", "known_error": "On metals of V to Ni other than oxides and halides in our tests, it told rightly whether a magnet has a net moment or is an antiferromagnet in 82 of 96, made strong magnets' net moments 14% too large on average, and gave moments to 13 of 22 that have no magnetic order. Its competing phases and elements may have used any of our builds. Put on one zero, their energies agreed within 0.13 meV per atom in nine of ten, but about one magnetic run in fifty ended in another state."}, "notes": ["The moments are spins alone, and a site's is that within a sphere whose radius is about 0.4 of its atom's shortest bond.", "A label such as V1 counts that element's sites, in the structure's order.", "Plain r²SCAN's moments in the antiferromagnetic metals that we tested were about right where the measured ones are large, but 1 to 2 μB too high where those are about 2 μB or less. Plain r²SCAN also gives moments, small or large, to many metals that have no magnetic order."], "caution": "Some of these results are doubtful; see the notes after them.", "structure": {"origin_choice": 2, "cell": {"a": 6.912}, "sites": [["V", "8a", 0.125, 0.125, 0.125], ["V", "16d", 0.5, 0.5, 0.5]], "relaxed_in": "r²SCAN", "starting_structure": "a calculated one from the Alexandria database"}, "values": {"magnetic_order": "antiferromagnetic", "kind_of_order_is_decided_in_this_method": true, "net_moment_μB_per_formula_unit": 0.0, "site_moments_μB": {"V1": [1.19, -1.19]}, "list_of_orders": [{"order": "the ground state's order (spins opposed in all of the V1–V1 pairs at 2.98 Å)", "energy_meV_per_magnetic_atom": -8.5}, {"order": "no moments", "energy_meV_per_magnetic_atom": 0}]}, "ground_state": {"method": "r²SCAN", "program": "dft", "energy_above_hull_meV_per_atom": 107}, "notes_on_the_results": {"notes": ["By their coarse meshes of k-points, the list's energies can be several meV off.", "Another structure of this formula, a measured one (COD 4302557) in space group Im-3m, lies 107 meV per atom below the crystal.", "Spins are opposed in all of the V1–V1 pairs at 2.99 Å. The spins form alternating (100) layers, 1.7 Å apart.", "This is the lowest state found from seven collinear starts. The list's distances and energies, per magnetic atom, are from rougher runs with fewer k-points, on the structure relaxed from parallel spins. With the two compared states relaxed and with the full k-points, this state lies 10.7 meV per magnetic atom below the state without moments. The atoms that count as magnetic here are 1/3 of the V."]}}